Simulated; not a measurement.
{"formula": "Rb2NaHoF6", "space_group": "I4/m", "property": "phonon spectrum", "method": {"name": "harmonic phonons by finite displacements in r²SCAN", "program": "Our DFT code for the forces and phonopy 4.13 for the interpolation, with our own scripts for the force constants and sums", "known_error": "In our tests of r²SCAN on insulators without moments, the highest optical frequency at Γ, without any longitudinal shift, was typically 1.3% from the measured one (91 crystals) and the entropy at 298 K 1.2% (62), with nine in ten within about 6 and 4%, but one soft polar mode was 30% too low."}, "notes": ["The force constants are from frozen waves at 4 distinct wavevectors, on a superlattice that is at least 12 Å across.", "The LO–TO splitting is from Born charges and ε∞ found by perturbation theory in our DFT code with r²SCAN.", "The sums over the modes are given whether or not the crystal survives to each temperature, and leave out anharmonicity and thermal expansion.", "The sums also lack the part of the 4f electrons that are held in the core.", "An instability between the calculated wavevectors could be missed, as could a weak one to a uniform strain.", "The Debye temperature is that of a Debye spectrum with the same mean frequency, and can lie far from the usual one, which rests on the sound waves.", "The dispersion's lines are in the reciprocal axes of the conventional cell, and run from Γ up to the wave that doubles the primitive cell. A point with * is interpolated, which is least sure for the lowest branches, and can make a real mode imaginary. At ζ = 0 the longitudinal modes have their shift for that direction.", "Wavevectors q are in the reciprocal axes of the conventional cell.", "Our tests of these vibrations against measurement had no crystal with a partly filled 4f shell in the core.", "The remaining notes are on the crystal's structure and ground state.", "Ho is calculated as trivalent, with its 4f electrons held in the core, so their moment and levels are left out. Its PAW file is pslibrary's, regenerated with an added f projector that was set by agreement with VASP.", "The gap in r²SCAN is usually too narrow, but the 4f levels that are left out, above all Pr's and Tb's, can really lie inside a wide gap, and make the real one narrower still."], "caution": "Some of these results are doubtful; see the notes after them.", "structure": {"cell": {"a": 6.21, "c": 8.842}, "sites": [["Rb", "4d", 0, 0.5, 0.25], ["Na", "2a", 0, 0, 0], ["Ho", "2b", 0, 0, 0.5], ["F", "4e", 0, 0, 0.2569], ["F", "8h", 0.2311, 0.2824, 0]], "relaxed_in": "r²SCAN", "starting_structure": "a calculated one from the Materials Project"}, "values": {"has_imaginary_modes": null, "highest_frequency_cm-1": 506, "optical_frequencies_at_gamma_cm-1": [25, 25, 56, 73, 73, 77, 77, 78, 86, 111, 111, 117, 157, 157, 160, 205, 205, 208, 227, 231, 231, 408, 408, 408, 410, 411, 506], "frequencies_at_zone_boundary_cm-1": {"q = (1/2, 1/2, 0)": [20, 48, 51, 62, 62, 72, 77, 81, 86, 88, 110, 117, 117, 128, 131, 157, 158, 168, 173, 173, 231, 237, 241, 273, 408, 409, 410, 416, 456, 497], "q = (0, 0, 1)": [34, 45, 45, 58, 58, 58, 77, 77, 87, 109, 110, 110, 119, 119, 129, 162, 162, 169, 169, 175, 231, 239, 239, 271, 408, 408, 411, 415, 456, 497], "q = (1/2, 0, 1/2)": [39, 52, 54, 62, 64, 70, 75, 81, 84, 87, 93, 99, 101, 127, 134, 164, 170, 180, 186, 193, 219, 225, 227, 262, 392, 393, 423, 424, 469, 503]}, "dispersion_cm-1": {"(ζ, 0, 0)": {"ζ = 0": [0, 0, 0, 25, 25, 56, 73, 73, 77, 78, 86, 98, 111, 111, 117, 157, 160, 205, 205, 206, 208, 227, 231, 251, 408, 408, 410, 411, 468, 506], "ζ = 1/2*": [42, 44, 59, 61, 63, 67, 71, 79, 81, 87, 88, 103, 111, 127, 135, 159, 159, 185, 189, 199, 200, 226, 250, 255, 393, 406, 410, 424, 470, 501], "ζ = 1": [34, 45, 45, 58, 58, 58, 77, 77, 87, 109, 110, 110, 119, 119, 129, 162, 162, 169, 169, 175, 231, 239, 239, 271, 408, 408, 411, 415, 456, 497]}, "(ζ, ζ, 0)": {"ζ = 0": [0, 0, 0, 25, 25, 56, 73, 73, 77, 78, 86, 98, 111, 111, 117, 157, 160, 205, 205, 206, 208, 227, 231, 251, 408, 408, 410, 411, 468, 506], "ζ = 1/4*": [15, 35, 39, 63, 67, 69, 71, 74, 75, 81, 85, 108, 117, 120, 123, 157, 159, 187, 188, 191, 218, 234, 237, 257, 408, 408, 409, 411, 466, 503], "ζ = 1/2": [20, 48, 51, 62, 62, 72, 77, 81, 86, 88, 110, 117, 117, 128, 131, 157, 158, 168, 173, 173, 231, 237, 241, 273, 408, 409, 410, 416, 456, 497]}, "(0, 0, ζ)": {"ζ = 0": [0, 0, 0, 25, 25, 56, 73, 73, 77, 77, 78, 103, 111, 111, 117, 157, 157, 205, 205, 208, 209, 231, 231, 250, 408, 408, 410, 411, 468, 506], "ζ = 1/2*": [33, 33, 39, 58, 58, 68, 73, 73, 76, 80, 80, 111, 118, 118, 123, 157, 157, 188, 190, 190, 220, 236, 236, 256, 408, 408, 411, 412, 462, 504], "ζ = 1": [34, 45, 45, 58, 58, 58, 77, 77, 87, 109, 110, 110, 119, 119, 129, 162, 162, 169, 169, 175, 231, 239, 239, 271, 408, 408, 411, 415, 456, 497]}}, "density_of_states": {"bin_width_cm-1": 40, "percent_of_modes": [3, 23, 17, 11, 12, 8, 6, 0, 0, 3, 10, 3, 3]}, "mean_frequency_cm-1": 188, "mean_frequency_by_element_cm-1": {"Rb": 72, "Na": 223, "Ho": 142, "F": 228}, "debye_temperature_of_the_mean_frequency_K": 360, "widest_gap_cm-1": 119, "branch_groups": [{"branches": 15, "range_cm-1": [0, 137], "kinetic_energy_percent": {"F": 47, "Rb": 39, "Ho": 13}}, {"branches": 9, "range_cm-1": [156, 273], "kinetic_energy_percent": {"F": 60, "Na": 31}}, {"branches": 4, "range_cm-1": [392, 425], "kinetic_energy_percent": {"F": 92}}, {"branches": 1, "range_cm-1": [456, 470], "kinetic_energy_percent": {"F": 91}}, {"branches": 1, "range_cm-1": [497, 506], "kinetic_energy_percent": {"F": 99}}], "zero_point_energy_meV_per_atom": 34.9, "vibrational_free_energy_meV_per_atom": {"50 K": 34, "100 K": 29, "200 K": 7, "298 K": -25, "600 K": -164, "1000 K": -407}, "vibrational_entropy_J_per_K_mol_atoms": {"50 K": 5.6, "100 K": 14.1, "200 K": 26.7, "298 K": 35.4, "600 K": 51.9, "1000 K": 64.5}, "isochoric_heat_capacity_J_per_K_mol_atoms": {"50 K": 9.0, "100 K": 15.3, "200 K": 20.7, "298 K": 22.7, "600 K": 24.3, "1000 K": 24.7}, "isochoric_specific_heat_at_298_K_J_per_g_K": 0.48, "mean_on_site_force_constant_N_per_m": {"Rb": 31, "Na": 71, "Ho": 329, "F": 83}, "rms_displacement_along_one_axis_at_298_K_Å": null, "rms_displacement_along_one_axis_at_0_K_Å": null, "rms_displacement_by_axis_at_298_K_Å": null}, "ground_state": {"method": "r²SCAN", "program": "our DFT code", "energy_above_hull_meV_per_atom": 0, "magnetic_order_without_4f_moments": "none"}, "notes_on_the_results": {"notes": ["The optical frequencies at Γ are without the shift of the longitudinal modes, which takes none above the highest.", "The zone's boundary is listed only where a wave doubles the cell. The softest mode there has 85% of its kinetic energy on F and 15% on Rb. F moves furthest.", "A mode at Γ or on the zone's boundary is too soft, beside the calculation's noise, to be sure of its frequency or that it's real, so the displacements are unsettled and may be far off, and the sums at 50 to 200 K are less sure than the rest."]}, "run_times": {"this_property": ["Our DFT code, r²SCAN single point, 47 runs: from 8 s (10 atoms, 4×4×4 k-mesh) to 33 s (20 atoms, 32 k-points) on 4 vCPUs (AMD EPYC), summing to 18 min.", "Our DFT code, r²SCAN DFPT permittivity and Born charges with their ground state (10 atoms, 4×4×4 k-mesh): 36 s on 16 vCPUs (AMD EPYC).", "phonopy, phonon spectrum and thermal properties from given force constants (10 atoms): 5 s on 4 vCPUs (AMD EPYC).", "phonopy, phonon density of states from given force constants (10 atoms): 3 s on 4 vCPUs (AMD EPYC).", "phonopy, phonon dispersion from given force constants (10 atoms): 2 s on 4 vCPUs (AMD EPYC).", "Together these used 83 vCPU-minutes."]}}